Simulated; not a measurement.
{"formula": "C14H15BrO4S", "space_group": "P-1", "property": "orbital make-up of the electronic states", "method": {"name": "r²SCAN+rVV10, with Löwdin's projections of the states", "program": "our DFT code", "known_error": "In our tests on 61 crystals, our DFT code and VASP agreed within 0.05 eV on a centre and 1 point on a share nine times in ten, but another choice of orbitals often changes a share by 10 to 60% of itself, and typically moves a centre by 0.1 eV, or by 0.3 for an early metal's d and 0.7 for a metal's p."}, "notes": ["Our DFT code projects the states on free atoms' orbitals, made orthogonal by Löwdin's method, and our own script averages over energy, so counts and shares are approximate.", "A shell's centre is the mean energy of the middle 80% of its filled states, over all its element's atoms, and its marks are the means around their 10% and 90% points. Its count includes its share of the bonds, so a formally empty shell has one too.", "What a shell has below the lowest energy that is counted, as in the 2s bands of N, O and F, is left out, so its count can be short.", "Energies are from the valence-band top, and states are counted down to −12 eV. A shell may have gaps between its marks, so its centre is a mean and needn't be a level. Weight in a distant band can pull a mark far out, and the centre too.", "The shares of the highest filled and the lowest empty state are means over any states that are degenerate with them. Those within 0.3 eV can differ, since a flatter band nearby can outweigh that state.", "The rest of the states lies in shells that aren't named, such as most elements' outer s, or in no orbital, as between the atoms.", "These states are calculated without spin–orbit coupling, which would split Br 4p.", "The remaining notes are on the crystal's structure and ground state.", "In a crystal of molecules, the gap in r²SCAN+rVV10 was typically 35 to 45% narrower than by G₀W₀ in our tests."], "values": {"filled_shells": {"C 2p": {"electrons_per_atom": 2.8, "centre_eV": -5.07, "lower_mark_eV": -9.1, "upper_mark_eV": -1.4}, "H 1s": {"electrons_per_atom": 0.7, "centre_eV": -5.29, "lower_mark_eV": -9.4, "upper_mark_eV": -3.0}, "O 2p": {"electrons_per_atom": 4.5, "centre_eV": -4.17, "lower_mark_eV": -8.5, "upper_mark_eV": -1.1}, "S 3p": {"electrons_per_atom": 2.8, "centre_eV": -4.96, "lower_mark_eV": -8.7, "upper_mark_eV": -0.7}, "Br 4p": {"electrons_per_atom": 5.0, "centre_eV": -2.4, "lower_mark_eV": -5.4, "upper_mark_eV": -0.9}}, "shares_within_0.3_eV_of_the_valence_band_top_percent": {"C 2p": 45, "O 2p": 30, "S 3p": 11, "Br 4p": 5, "H 1s": 1, "the rest": 7}, "shares_within_0.3_eV_of_the_conduction_band_bottom_percent": {"C 2p": 87, "O 2p": 4, "H 1s": 2, "S 3p": 1, "the rest": 6}, "shares_of_the_highest_filled_state_percent": {"C 2p": 40, "O 2p": 36, "S 3p": 13, "Br 4p": 2, "H 1s": 1, "the rest": 7}, "shares_of_the_lowest_empty_state_percent": {"C 2p": 86, "O 2p": 5, "H 1s": 2, "S 3p": 1, "the rest": 6}}, "structure": {"cell": {"a": 7.883, "b": 9.781, "c": 10.531, "alpha": 70.3, "beta": 82.2, "gamma": 66.19}, "sites": [["C", "2i", 0.0078, 0.3888, 0.2372], ["C", "2i", 0.0214, 0.9861, 0.3075], ["C", "2i", 0.0641, 0.9572, 0.1724], ["C", "2i", 0.0966, 0.2116, 0.2685], ["C", "2i", 0.1381, 0.0565, 0.6212], ["C", "2i", 0.1415, 0.466, 0.2058], ["C", "2i", 0.2537, 0.4774, 0.2862], ["C", "2i", 0.2922, 0.6043, 0.0694], ["C", "2i", 0.3511, 0.695, 0.9554], ["C", "2i", 0.3551, 0.5668, 0.1996], ["C", "2i", 0.4593, 0.2853, 0.8953], ["C", "2i", 0.4777, 0.7523, 0.9747], ["C", "2i", 0.4757, 0.2529, 0.4891], ["C", "2i", 0.4849, 0.6215, 0.219], ["H", "2i", 0.0559, 0.9706, 0.8941], ["H", "2i", 0.0757, 0.5877, 0.6742], ["H", "2i", 0.0887, 0.5626, 0.8466], ["H", "2i", 0.0963, 0.1837, 0.5931], ["H", "2i", 0.0945, 0.8338, 0.1867], ["H", "2i", 0.1772, 0.022, 0.5299], ["H", "2i", 0.1447, 0.9245, 0.3715], ["H", "2i", 0.1836, -0.0165, 0.1245], ["H", "2i", 0.2594, 0.0001, 0.6871], ["H", "2i", 0.3012, 0.7205, 0.8559], ["H", "2i", 0.4187, 0.6977, 0.5494], ["H", "2i", 0.4615, 0.4079, 0.6818], ["H", "2i", 0.4705, 0.1763, 0.1108], ["H", "2i", 0.4768, 0.1739, 0.4361], ["H", "2i", 0.5069, 0.8084, 0.4028], ["O", "2i", 0.0359, 0.8449, 0.7144], ["O", "2i", 0.1651, 0.5402, 0.0731], ["O", "2i", 0.258, 0.5356, 0.5108], ["O", "2i", 0.2612, 0.1322, 0.2802], ["S", "2i", 0.2493, 0.4099, 0.4632], ["Br", "2i", 0.29, 0.1995, 0.8742]], "relaxed_in": "r²SCAN+rVV10", "starting_structure": "a measured one from the Crystallography Open Database"}, "ground_state": {"method": "r²SCAN+rVV10", "program": "our DFT code", "energy_above_hull_meV_per_atom": 220, "magnetic_order": "none"}, "notes_on_the_results": {"notes": ["The remaining notes are on the crystal's structure and ground state.", "Its volume ends 7% smaller than in the measured structure from which it began. The calculation leaves out thermal and zero-point expansion."]}, "run_times": {"this_property": ["Our DFT code, r²SCAN+rVV10 single point with density of states (70 atoms, 36 k-points, 336-point k-mesh for the density of states): 5.8 min on 16 vCPUs (Intel Xeon)."]}}